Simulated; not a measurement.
{"property": "core-level binding energies and their shifts (XPS)", "surface": "amorphous Al₂O₃ with 7.2 OH per nm²", "species": "CO2 (carbon dioxide), after a reaction on the surface. It has become CHO3 (with OH from the slab, bonded to the surface's Al). Within the slab 1 Al–O bond opened.", "structure_from": "r²SCAN+rVV10 in our DFT code relaxed it, after a search with a learned potential. That search was for the whole adsorbate and met this product on the way, so other products may lie lower, and the barrier to it wasn't calculated. In that functional it lies at -0.72 eV from the clean slab and the free adsorbate.", "series": ["Core levels of the products of the adsorption of oxidants on amorphous Al₂O₃ with 7.2 OH per nm², changing the oxidant", "Core levels of the products of the adsorption of CO2 on hydroxylated amorphous oxides, changing the oxide"], "slab": "The slab was cut from a glass that the learned potential PET-MAD-S 1.6 quenched from the melt, and that r²SCAN+rVV10 relaxed to zero stress. Its lower part is held, and carries three split water molecules. That potential placed the water, and annealed the slab, and r²SCAN+rVV10 then chose among several forms. Here its cell has 36 Al, 63 O, 14 H and C in all, on 1.11 nm², which makes 0.90 of the added species per nm². This is one patch of 1.1 nm² of one glass, whose sites differ from each other and from other patches'. The clean face is metastable, as a rearranged form of a slab of 111 atoms lies about 1.0 eV lower in r²SCAN+rVV10.", "definition": "A binding energy is the energy that takes one electron out of that atom's core shell, with the other electrons relaxed and the nuclei held, as in the main line of an X-ray photoelectron spectrum (XPS). It counts from the clean face's vacuum level, with the substrate's own lines held where they are on the clean face, as spectra are aligned in practice. A measured spectrum counts from the sample's Fermi level, and so lies several eV lower, so it's the distances between the lines here, the substrate's included, that compare with one. A shift is this line less the other, so that a positive one is a higher binding energy. Its initial-state part is the change in the depth of the shell's Kohn–Sham level without a hole, and its final-state part is the rest, which is negative where the hole is better screened. Satellites, multiplets and vibrations are left out.", "method": "Plane-wave PAW DFT in VASP 6.6.1, in r²SCAN, HSE06 and PBEsol, all on that one structure, with a cutoff of 450 eV, real-space projectors, Gaussian smearing of 0.05 eV, the Γ point, and the Coulomb kernel cut off across the vacuum. The PAW files are Al_GW, O, H and C. Each energy is the difference of two self-consistent total energies, with and without the hole (ΔSCF). The hole is spherical and has no spin, and the rest of the core is frozen. The runs have no spin. The electron leaves the slab. Our own classical correction turns the thin slab, with a hole in every cell, into a thick solid with one hole. It treats the hole as a charge in a layered dielectric (after Komsa and Pasquarello, Phys. Rev. Lett. 110, 095505, 2013), whose permittivity is the slab's own answer to a field in r²SCAN. With a hole the bands' fillings are held, with few or no empty bands, so VASP's warnings of too few bands and of their order are expected. The energy is minimised until a step gains under 3 meV, or for at most 16 steps (twice, if those still gain over 30), in PBEsol from the ground state's orbitals, and then in each other functional from the last one's. That aims at the state which grows out of the ground state, though where the hole pulls an empty level down, electrons can drift into it. Charges are Bader's, from critic2, and count the hole's own. They're only a rough guide to a shift, since a hole makes its atom's basin swell, and the border between two atoms of one element moves easily. So a species' gain of Bader electrons overstates what the hole draws from the slab, most of all where its atom is bonded to the surface. A bond here is a distance within about 0.4 Å of the sum of two covalent radii.", "scale": "The calculation gives only differences, so each functional is made to match one measured line of each element, which no shift depends on: O 1s at 539.9 eV in H2O gas (as given by Ozaki et al., 2016); C 1s at 290.84 eV in CH4 gas (as given by Wang and Chong, 2025); Al 2p3/2 at 72.7 eV from the Fermi level in aluminium (as given by Preobrajenski et al., 2021), with HSE06 made to match r²SCAN on AlCl3 gas instead. ", "known_errors": "Our lab check was on OH, water and small molecules on oxides, half of them on TiO₂. r²SCAN missed 14 measured shifts between two lines of one element in one sample by 0.30 eV on average, or 11% of their mean size (HSE06 by 0.31 eV and PBEsol by 0.29 eV), and by 1.1 at most, and had the right sign in 14 of the 14 of 0.2 eV or more. It missed 4 distances between lines of unlike elements by 0.34 eV on average, or 0.16% (HSE06 by 0.26 eV and PBEsol by 0.53 eV), and by 0.5 at most. That met our own marks. The scale of Al is set in a metallic crystal, and carries over to other materials less well. On such scales r²SCAN's binding energies of gases were off from measurements by -0.1 to +0.1 eV for Sn, -1.2 to -0.3 eV for Ti, -1.1 to -0.3 eV for Cr, +0.3 to +0.4 eV for Fe and +0.2 to +0.9 eV for Co (at most 0.3%), and no other element was tested. A distance between such a line and another element's has that error too, and shifts between like compounds should be surer. On the molecules by which we chose the PAW files, r²SCAN's shifts differed on average from those of all-electron PySCF, whose whole core relaxes, by 0.03 eV for O (2%; 8 molecules; 0.05 eV in the final-state part alone), 0.05 eV for C (1%; 10 molecules; 0.03 eV in the final-state part alone) and 0.15 eV for Al (6%; 6 molecules; 0.09 eV in the final-state part alone). In tests on a few insulators and semiconductors, a line moved by 0.03 eV on average and 0.16 at most with the holes twice as far apart, at the same coverage (21 holes, in PBEsol); by 0.03 eV on average and 0.10 at most with a thicker slab (9 holes, in PBEsol); by 0.01 eV on average and 0.08 at most with a finer k-mesh (15 holes, in PBEsol); by 0.03 eV on average and 0.13 at most with a cutoff of 600 eV and exact projectors (9 holes, in r²SCAN). Between our thin slabs of one compound, the distance of the substrate's own lines from each other varies by up to about 0.4 eV (0.7 in SrTiO₃). No shift of a surface species from a free molecule was checked against measurements, and such a one also has the error of the face's vacuum level. The lines are for this coverage, and include the field of the species in the other cells. In three PBEsol tests outside metals, a quarter of the coverage moved a line by 0.14 to 0.37 eV, or 14 to 27% of the species' change to the vacuum level. A line also depends on its structure: bonds 0.02 Å shorter moved one molecule's Hf 4f by 0.22 eV.", "substrate": {"about": "Its own lines are of a hole on one atom near the clean slab's middle, which is only 5 Å under its outermost atoms, moved by their initial-state shifts to the mean of that element's atoms there.", "binding_energy_eV": {"Al 2p3/2": {"r²SCAN": 79.2, "HSE06": 79.16, "PBEsol": 78.93}, "O 1s": {"r²SCAN": 536.03, "HSE06": 535.99, "PBEsol": 536.04}}, "standard_deviation_of_those_atoms'_levels_in_r²SCAN_eV": {"Al": 0.38, "O": 0.44}, "electronic_permittivity_in_the_slab's_middle_in_r²SCAN": 2.8, "change_of_the_vacuum_level_from_the_clean_face's_in_r²SCAN_eV": 0.03}, "lines": [{"line": "O 1s", "atom": "O1", "which_is": "O in CO2, bonded to C, and to Al of the surface", "atoms_like_it_with_itself": 1, "bond_lengths_ang": {"C": [1.28], "surface Al": [1.89]}, "height_over_the_clean_face's_outermost_heavy_atom_ang": -0.5, "binding_energy_eV": {"r²SCAN": 537.73, "HSE06": 537.7, "PBEsol": 537.73}, "shifts": [{"from": "the substrate's own line", "eV": {"r²SCAN": 1.69, "HSE06": 1.71, "PBEsol": 1.69}, "initial-state_part_in_r²SCAN_eV": 0.96, "final-state_part_in_r²SCAN_eV": 0.73}, {"from": "free CO2's O bonded to C", "eV": {"r²SCAN": -3.72, "HSE06": -3.72, "PBEsol": -3.69}, "initial-state_part_in_r²SCAN_eV": -1.89, "final-state_part_in_r²SCAN_eV": -1.83}], "in_r²SCAN": {"bader_charge_without_and_with_the_hole_e": [-1.35, -0.76], "species'_gain_of_bader_electrons_with_the_hole": 0.28, "correction_for_the_hole's_images_already_included_eV": 2.95}}, {"line": "C 1s", "atom": "C2", "which_is": "C in CO2, bonded to 2 O, and to O of the surface", "atoms_like_it_with_itself": 1, "bond_lengths_ang": {"O": [1.24, 1.28], "surface O": [1.34]}, "height_over_the_clean_face's_outermost_heavy_atom_ang": 0.4, "doubt": "Its energy was slow to settle, probably as electrons drifted into a level that the hole pulls down. So every functional's value may include some or all of that transfer, and a measured line may be split, or lie higher. ", "binding_energy_eV": {"r²SCAN": 295.49, "HSE06": 295.78, "PBEsol": 295.25}, "shifts": [{"from": "free CO2's C bonded to 2 O", "eV": {"r²SCAN": -2.14, "HSE06": -2.13, "PBEsol": -2.13}, "initial-state_part_in_r²SCAN_eV": -0.03, "final-state_part_in_r²SCAN_eV": -2.11}], "in_r²SCAN": {"bader_charge_without_and_with_the_hole_e": [2.31, 0.99], "species'_gain_of_bader_electrons_with_the_hole": 0.79, "correction_for_the_hole's_images_already_included_eV": 3.02}}, {"line": "O 1s", "atom": "O3", "which_is": "O in CO2, bonded to C", "atoms_like_it_with_itself": 1, "bond_lengths_ang": {"C": [1.24]}, "hydrogen_bonds": ["accepted from O, 1.58 Å from the H", "accepted from O, 2.14 Å from the H"], "height_over_the_clean_face's_outermost_heavy_atom_ang": 0.3, "binding_energy_eV": {"r²SCAN": 537.31, "HSE06": 537.3, "PBEsol": 537.34}, "shifts": [{"from": "the substrate's own line", "eV": {"r²SCAN": 1.28, "HSE06": 1.31, "PBEsol": 1.3}, "initial-state_part_in_r²SCAN_eV": 0.57, "final-state_part_in_r²SCAN_eV": 0.71}, {"from": "free CO2's O bonded to C", "eV": {"r²SCAN": -4.13, "HSE06": -4.12, "PBEsol": -4.09}, "initial-state_part_in_r²SCAN_eV": -2.28, "final-state_part_in_r²SCAN_eV": -1.85}], "in_r²SCAN": {"bader_charge_without_and_with_the_hole_e": [-1.25, -0.69], "species'_gain_of_bader_electrons_with_the_hole": 0.29, "correction_for_the_hole's_images_already_included_eV": 3.04}}, {"line": "Al 2p3/2", "atom": "Al4", "which_is": "surface Al bonded to 4 O, and to O of the species", "atoms_like_it_with_itself": 1, "bond_lengths_ang": {"O": [1.85, 1.86, 1.87, 1.93], "species O": [1.89]}, "height_over_the_clean_face's_outermost_heavy_atom_ang": -2.4, "binding_energy_eV": {"r²SCAN": 80.3, "HSE06": 80.28, "PBEsol": 80.0}, "shifts": [{"from": "the substrate's own line", "eV": {"r²SCAN": 1.1, "HSE06": 1.12, "PBEsol": 1.07}, "initial-state_part_in_r²SCAN_eV": 0.9, "final-state_part_in_r²SCAN_eV": 0.2}], "in_r²SCAN": {"bader_charge_without_and_with_the_hole_e": [2.51, 2.96], "correction_for_the_hole's_images_already_included_eV": 2.68}}, {"line": "O 1s", "atom": "O5", "which_is": "surface O bonded to H, and to C of the species", "atoms_like_it_with_itself": 1, "bond_lengths_ang": {"H": [0.97], "species C": [1.34]}, "height_over_the_clean_face's_outermost_heavy_atom_ang": 1.6, "binding_energy_eV": {"r²SCAN": 539.48, "HSE06": 539.52, "PBEsol": 539.42}, "shifts": [{"from": "the substrate's own line", "eV": {"r²SCAN": 3.45, "HSE06": 3.53, "PBEsol": 3.38}, "initial-state_part_in_r²SCAN_eV": 2.08, "final-state_part_in_r²SCAN_eV": 1.37}], "in_r²SCAN": {"bader_charge_without_and_with_the_hole_e": [-1.16, -0.72], "correction_for_the_hole's_images_already_included_eV": 3.19}}], "agreement_of_the_functionals": {"shifts_whose_sign_they_agree_on": 7, "shifts_whose_sign_they_disagree_on": 0, "their_mean_span": "0.05 eV, or 2% of the shifts' mean size"}, "clean_face's_top_atoms'_binding_energies_in_r²SCAN_eV": ["O bonded to H and 2 Al, 1.3 Å deep: 537.32", "O bonded to H and 2 Al, 2.4 Å deep: 537.54", "Al bonded to 5 O, 1.4 Å deep: 79.40", "Al bonded to 5 O, 3.2 Å deep: 79.84", "O bonded to H and Al, 0.0 Å deep: 536.31", "O bonded to H and Al, 0.5 Å deep: 537.19", "O bonded to H and 3 Al, 2.9 Å deep: 537.35", "Al bonded to 6 O, 2.8 Å deep: 79.67", "O bonded to 3 Al, 2.8 Å deep: 535.97", "O bonded to 3 Al, 2.8 Å deep: 536.76", "Al bonded to 4 O, 3.0 Å deep: 79.31", "O bonded to 2 Al, 2.5 Å deep: 535.84"], "structure": {"about": "In Å, with z along the outward normal. The atoms with lines are numbered, and the rest of the species and the slab's nearest atoms follow.", "cell_ang": [[10.363, 0.0, 0.0], [-0.074, 10.699, 0.0], [0.0, 0.0, 24.0]], "atoms": ["O1 0.00 0.00 0.00", "C2 -0.84 0.19 0.94", "O3 -2.08 0.19 0.85", "Al4 -0.20 -0.22 -1.87", "O5 -0.25 0.41 2.13", "H -0.97 0.54 2.77", "H -2.21 -0.24 -0.66", "O -2.01 -0.51 -1.61", "O 0.49 -1.95 -1.88", "O -0.28 -0.01 -3.72", "O 0.94 1.34 -1.84", "H 1.02 1.46 -0.88", "H -4.06 0.90 0.55", "O -4.87 0.83 0.03", "O -2.12 1.67 -3.24", "Al -0.46 1.85 -4.10", "Al -0.73 -3.19 -2.45", "Al -1.02 -1.29 -4.69", "H -4.79 -0.97 -0.43", "Al 2.13 -2.40 -2.44", "Al -3.40 -1.52 -2.31", "O -2.74 -1.14 -4.13", "O -0.52 -2.90 -4.19", "O -4.51 -1.82 -0.84"]}, "run_times": ["the ground state of a slab in VASP, in PBEsol and then r²SCAN and then HSE06, with its answer to a field (114 atoms): 667 s on 16 vCPUs (AMD EPYC).", "a core hole of a slab in VASP, in PBEsol and then r²SCAN and then HSE06, 5 runs (114 atoms): 360 to 593 s each on 16 vCPUs (AMD EPYC, Intel Xeon)."]}